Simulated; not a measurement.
{"formula": "Bi3ScS6", "space_group": "P2_1/m", "property": "Seebeck coefficient against doping and temperature", "of": {"carriers": "holes"}, "method": {"name": "Boltzmann equation at a constant relaxation time, on r²SCAN's bands with spin–orbit coupling and without rVV10", "program": "The DFT code and BoltzTraP2 26.3.1", "known_error": "In our tests on 18 doped crystals with gaps under 1 eV in r²SCAN, it missed 76 measured coefficients by 24 μV/K in the median, and nine in ten by under 100. Our checks add no k-points between the lines that a note describes, so a value can occasionally be off by several times what they show, above all where many bands cross near an edge, as in a supercell."}, "notes": ["Each mass is that of one parabolic band with as many holes and the same conductivity or Seebeck coefficient. Those are of the holes alone, and count the undoped crystal's own among them.", "The values without an axis are for grains of all orientations side by side. In so low a symmetry the axes are the conductivity's principal ones, which are found anew at each doping and temperature.", "While one sign of carrier conducts, the coefficient depends on how the relaxation time changes with energy, and not on its length. The second set of values has scattering in proportion to the density of states, which in doped crystals missed measurements by more, nearly always falling short, and sometimes had the wrong sign.", "The highest power factor is sought among the dopings of 10¹⁷ to 10²¹ per cm³ that give the coefficient the carriers' own sign, and leave the Fermi level within 0.5 eV of the gap.", "Doping only moves the Fermi level in the static crystal's bands, which is crude at 10²¹ per cm³. Phonon drag and polarons are left out, and whether the crystal can be so doped or so heated isn't calculated.", "The remaining notes are on the crystal's structure and ground state.", "Without spin–orbit coupling, the gap in r²SCAN+rVV10 of a compound of Pb, Bi or Po can be far wider than the real one, as it is in PbTe and Bi₂Te₃.", "With spin–orbit coupling a gap in r²SCAN+rVV10 is usually too narrow, so it needn't be nearer the real one than the gap without."], "caution": "Some of these results are doubtful; see the notes after them.", "structure": {"cell": {"a": 11.272, "b": 3.857, "c": 11.419, "beta": 103.52}, "sites": [["Bi", "2e", 0.088, 0.25, 0.1649], ["Bi", "2e", 0.3464, 0.25, 0.9143], ["Bi", "2e", 0.8039, 0.25, 0.5087], ["Sc", "2e", 0.4669, 0.25, 0.3221], ["S", "2e", 0.0372, 0.25, 0.3814], ["S", "2e", 0.0751, 0.25, 0.8961], ["S", "2e", 0.4037, 0.25, 0.5437], ["S", "2e", 0.5658, 0.25, 0.8749], ["S", "2e", 0.6855, 0.25, 0.2462], ["S", "2e", 0.7151, 0.25, 0.7014]], "relaxed_in": "r²SCAN+rVV10", "starting_structure": "a calculated one from the Alexandria database"}, "values": {"net_doping_per_cm3": [1e+18, 1e+19, 1e+20, 1e+21], "seebeck_coefficient_microvolt_per_K": {"300 K": [516, 320, 139, 35], "600 K": [597, 408, 216, 81], "900 K": [74, 432, 273, 116]}, "seebeck_coefficient_with_scattering_by_density_of_states_microvolt_per_K": {"300 K": [464, 268, 89, -5], "600 K": [535, 349, 158, 33], "900 K": [-45, 358, 210, 67]}, "seebeck_coefficient_by_axis_microvolt_per_K": {"best conducting": {"300 K": [501, 305, 121, 58], "600 K": [627, 434, 245, 104], "900 K": [-191, 478, 304, 136]}, "second": {"300 K": [525, 329, 152, 4], "600 K": [569, 377, 183, 49], "900 K": [259, 397, 232, 86]}, "third": {"300 K": [530, 334, 152, 0], "600 K": [590, 408, 213, 45], "900 K": [241, 388, 259, 91]}}, "conductivity_over_relaxation_time_1e18_per_ohm_m_s": {"300 K": [0.023, 0.22, 2.1, 10], "600 K": [0.018, 0.18, 1.6, 10], "900 K": [0.048, 0.15, 1.3, 9.9]}, "conductivity_over_relaxation_time_by_axis_1e18_per_ohm_m_s": {"best conducting": {"300 K": [0.029, 0.29, 2.5, 18], "600 K": [0.021, 0.21, 2.1, 18], "900 K": [0.059, 0.2, 1.9, 18]}, "second": {"300 K": [0.024, 0.24, 2.3, 6.5], "600 K": [0.019, 0.19, 1.7, 6.6], "900 K": [0.054, 0.13, 1.2, 6.2]}, "third": {"300 K": [0.015, 0.15, 1.5, 5.8], "600 K": [0.013, 0.12, 1.2, 6.1], "900 K": [0.032, 0.1, 0.92, 5.8]}}, "undoped_seebeck_coefficient_microvolt_per_K": {"600 K": -171, "900 K": -114}, "undoped_seebeck_coefficient_with_scattering_by_density_of_states_microvolt_per_K": {"600 K": -298, "900 K": -200}, "undoped_seebeck_coefficient_by_axis_microvolt_per_K": {"best conducting": {"600 K": -451, "900 K": -336}, "second": {"600 K": 75, "900 K": 75}, "third": {"600 K": 113, "900 K": 88}}, "undoped_conductivity_over_relaxation_time_1e18_per_ohm_m_s": {"600 K": 0.0025, "900 K": 0.049}, "undoped_conductivity_over_relaxation_time_by_axis_1e18_per_ohm_m_s": {"best conducting": {"600 K": 0.0036, "900 K": 0.069}, "second": {"600 K": 0.0022, "900 K": 0.05}, "third": {"600 K": 0.0016, "900 K": 0.029}}, "undoped_carriers_of_each_sign_per_cm3": {"600 K": 5.4e+16, "900 K": 1.4e+18}, "fermi_level_below_the_valence_band_top_eV": {"300 K": [-0.09, -0.03, 0.05, 0.22], "600 K": [-0.25, -0.13, 0.01, 0.21], "900 K": [-0.37, -0.24, -0.06, 0.19]}, "conductivity_mass_in_electron_masses": {"300 K": [1.2, 1.3, 1.4, 2.8], "600 K": [1.6, 1.6, 1.7, 2.8], "900 K": [2.0, 2.0, 2.1, 2.9]}, "seebeck_mass_in_electron_masses": {"300 K": [1.2, 1.2, 1.2, 1.2], "600 K": [1.2, 1.2, 1.2, 1.4], "900 K": [1.3, 1.3, 1.3, 1.4]}, "highest_power_factor_over_relaxation_time_1e10_W_per_m_K2_s": {"300 K": 4.1, "600 K": 8.3, "900 K": 14}, "doping_at_that_power_factor_per_cm3": {"300 K": 9e+19, "600 K": 2e+20, "900 K": 6e+20}, "seebeck_coefficient_at_that_power_factor_microvolt_per_K": {"300 K": 150, "600 K": 164, "900 K": 148}, "gap_of_these_bands_eV": 0.77}, "ground_state": {"method": "r²SCAN+rVV10", "program": "dft", "energy_above_hull_meV_per_atom": 84, "magnetic_order": "none"}, "notes_on_the_results": {"notes": ["The undoped crystal's own electrons and holes change the coefficient by 10 μV/K or more up to 10¹⁹ per cm³ at 900 K, and the second set's often at heavier doping and lower temperature too. Those values hang on the gap, and on giving electrons and holes the same relaxation time. r²SCAN usually makes a gap too narrow. HSE06 gives these bands a gap of 1.07 eV.", "The bands have a gap of 0.77 eV, against a gap of 1.20 eV without spin–orbit coupling.", "Within 0.3 eV of their top, the valence bands have maxima at the zone-boundary point k = (0.5, 0, 0) (one valley) and at a point near k = (0.5, 0.11, 0) (2 valleys, 0.23 eV lower). Here k is in the reciprocal axes of the conventional cell. Valleys with a barrier of under 15 meV between them count as one. Where two bands cross, the interpolation can make the crossing look like a valley.", "The sums count the calculated bands' states within 1.2 eV of the band edges, with BoltzTraP2's limit on the Fermi function's argument (fd._FD_XMAX) set to 60. For the second set, our script finds the mean squared velocity at each energy in bins of 0.005 meV, on up to eight randomly shifted k-meshes.", "BoltzTraP2 interpolated the bands from 514 k-points that symmetry leaves distinct, and misses further points near the edges by about 1 meV. The crystal's lattice planes lie up to 11.1 Å apart, so each k-point near a band edge was put on a line of 12 across the zone, at right angles to those planes. As a check, the sums were repeated with lines of half as many, and with a Fourier series that is smoother from one line to the next, each time with other random shifts. That changes the given tables of Seebeck coefficients and conductivities by 2% or less, with a coefficient's size taken as at least 86 μV/K and at most 500.", "The undoped values hang on the gap, and the coefficient above all on the assumption that electrons and holes have the same relaxation time. At 600 K they hold only for a perfect crystal, since a real one's defects can outnumber so few carriers. At 300 K so few carriers cross the gap that they aren't given."]}, "run_times": {"this_property": ["r²SCAN single point (20 atoms, 20 k-points): 15 s on 4 vCPUs (AMD EPYC).", "r²SCAN single point (20 atoms, 90 k-points): 12 s on 16 vCPUs (AMD EPYC).", "r²SCAN single point with band energies, 2 runs (20 atoms, 20 k-points): 16 s (bands at 33 k-points) and 17 s (bands at 73 k-points) on 16 vCPUs.", "r²SCAN+SOC single point with band energies, 3 runs (20 atoms, 20 k-points): from 37 s (bands at 58 k-points) to 2.5 min (bands at 112 k-points) on 16 vCPUs, summing to 4.1 min.", "r²SCAN+SOC single point with band energies, 2 runs (20 atoms, 20 k-points, bands at 178 k-points): 2.2 to 4.4 min each on 16 vCPUs (Intel Xeon).", "BoltzTraP2, band interpolation and Boltzmann transport, 3 runs (20 atoms, 15 bands): from 6 s (415 irreducible k-points) to 10 s (514 irreducible k-points) on 4 vCPUs (AMD EPYC), summing to 23 s.", "BoltzTraP2, band interpolation and search for valleys (20 atoms, 15 bands, 164 irreducible k-points): 2 s on 4 vCPUs (AMD EPYC).", "Together these used 3.1 vCPU-hours."]}}